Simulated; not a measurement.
{"fragment": "NiI", "formula": "NiI", "face": "δ-Ni₂Si(100)", "about": "Part of a network of reactions for the thermal atomic layer deposition of Ni2Si on itself. The slab was cut from the crystal at rev-vdW-DF2's lattice (a = 5.016, b = 3.715, c = 7.040 Å), and is 6.9 Å thick, with its lowest 44% of atoms held and Ni outermost. In rev-vdW-DF2 it had the lowest surface energy, by only 1 to 3%, of 57 endings of 9 low-index faces that aren't polar, each in its smallest cell, at chemical potentials midway between those of the film's equilibria with its two neighbouring solids. In rev-vdW-DF2's tests of this slab with Cl, CO and an adatom, a finer k-mesh than the energies' moved an energy of adsorption by up to 0.007 eV (0.5%), a wider cell (where the site was the same) by 0.009 eV (0.7%), and more held layers by 0.07 eV (5.0%), where the percentages are of those energies' mean size. The film is taken to be this form of the crystal, though it may grow in another, or be amorphous.", "method": "Plane-wave PAW DFT. rev-vdW-DF2 made the structures and vibrations, from starts that learned potentials proposed, and r²SCAN+rVV10, optB88-vdW and RPBE are single points on those structures. optB88-vdW is close kin to rev-vdW-DF2, so their agreement shows little, and RPBE has no dispersion, so it binds large fragments too weakly. A star marks what is adsorbed. Each fragment is alone in its cell on a clean face, where a film that grows is crowded and rough. Energies are electronic, with no zero-point energy unless they say so. The slab is Ni48Si24, with its lowest 32 atoms held, in a cell of 1.05 nm² by 22.5 Å, with a dipole correction. Its k-mesh is 2×2 shifted for structures and 3×3 for energies, which are extrapolated from a Gaussian smearing of 0.2 eV. Each energy had a search for lower electronic states. rev-vdW-DF2's also tested for a magnet, and the other methods have spin only where it found one. Free molecules and solids were relaxed in rev-vdW-DF2 too, in cells and meshes of their own, and each method has one cutoff for them and the slab. Atoms count as bonded within 1.22 times the sum of their covalent radii plus 0.1 Å, and hollows of different stacking aren't told apart. Wavenumbers are with the slab held still, so by the reduced mass the stretch of a bond to one of its atoms is too low, by up to about half where that atom is much the lighter.", "search": "The learned potential PET-MAD relaxed 40 starts, which were made by docking it at random sites. It then tried 16 changes to the lowest. Another learned potential relaxed 48 more starts. DFT relaxed 2 of the proposed structures.", "known_errors": ["Against 9 binding energies of H, O and small molecules on Ru, Rh and Ir, derived from measurements, the mean absolute error was 0.33 eV (29% of the mean size) in rev-vdW-DF2, 0.49 (43%) in r²SCAN+rVV10, 0.33 (29%) in optB88-vdW and 0.29 (25%) in RPBE. In rev-vdW-DF2, all of them were too strong. RPBE's error is mostly that of NH₃ and two alkanes, which it binds too weakly or not at all. In rev-vdW-DF2, 7 differences between them of over 0.2 eV (0.61 on average) were 25% off, and 100% had the right sign. So rev-vdW-DF2 missed our pass mark (0.2 eV and 25%, with differences under 50% off and 85% right in sign). Trends between faces are barely tested. No measured case had a halogen, a precursor or a large ligand, or was on Mo or a compound.", "In all 26 whole reactions that were checked against tabulated enthalpies (of metal halides, carbonyls and RuO₄), all four methods put the way from the gaseous precursor to the film too far uphill, by a mean 1.6 to 1.9 eV a molecule (47% to 57% of the mean size). Their spread doesn't show this error, and how it's shared among the steps is unknown.", "A random 75 early fragments were searched again, about three times as hard and from another seed. In rev-vdW-DF2 that found a state over 0.1 eV lower (3% of a mean formation energy) in 6 of them, by at most 0.8 eV. The larger ones among them had had about 50 to 65 starts on PET-MAD, where later ones have 112."], "formation_energy_eV": {"reaction": "Ni(solid) + HI(g) → NiI* + 0.5 H2(g)", "rev-vdW-DF2": -2.14, "r²SCAN+rVV10": -2.23, "optB88-vdW": -2.12, "RPBE": -1.75, "range": "0.48 eV, 23% of their mean size (0.11 eV without RPBE)", "signs": "agree"}, "in_rev-vdW-DF2": {"bonded": "Ni to 2 Ni and 2 Si; I to 2 Ni", "bonds_to_the_slab_Å": {"Ni1–Si(s)": [2.26, 2.26], "Ni1–Ni(s)": [2.49, 2.53], "I2–Ni(s)": [2.66, 2.66]}, "own_bonds_Å": {"Ni1–I2": 2.54}, "bader_charge_e": -0.28, "bader_charges_e": {"Ni1": -0.07, "I2": -0.21}, "work_function_eV": {"clean": 4.95, "with_it": 4.85}, "d_band_centre_of_the_bonded_atoms_when_clean_eV": -1.56, "largest_move_of_a_slab_atom_Å": 0.31, "wavenumbers_cm-1": "48 65 90 152 174 211", "poses_and_their_eV_above_it_on_the_structures_mesh": [["Ni to 2 Ni and 2 Si; I to 2 Ni", 0.0], ["Ni to 4 Ni and 2 Si; I to 2 Ni", 0.41]], "structure_Å": "Ni1 0.00 0.00 0.44; I2 1.37 1.45 2.01; Ni(s) -0.60 -0.63 -1.90; Ni(s) 1.12 1.18 -1.50; Si(s) -1.14 1.58 -0.71; Si(s) 1.64 -1.05 -0.71; Ni(s) 0.52 3.04 0.06; Ni(s) 3.01 0.69 0.06"}, "run_times": ["a search for a fragment's poses with the learned potential PET-MAD (74 atoms): 113 s on 16 vCPUs (AMD EPYC).", "relaxations with a learned potential, and not DFT (74 atoms): 4 s on one shared H100.", "rev-vdW-DF2 relaxation of a slab, 3 runs (72 to 74 atoms): 23 to 233 s each on 16 vCPUs (AMD EPYC, Intel Xeon).", "rev-vdW-DF2 single point on a slab, with a search for lower electronic states, 3 runs (72 to 74 atoms): 21 to 219 s each on 16 vCPUs (AMD EPYC).", "r²SCAN+rVV10 single point on a slab, with a search for lower electronic states, 2 runs (72 to 74 atoms): 89 to 297 s each on 16 vCPUs (AMD EPYC, Intel Xeon).", "optB88-vdW single point on a slab, with a search for lower electronic states, 2 runs (72 to 74 atoms): 32 to 42 s each on 16 vCPUs (AMD EPYC).", "RPBE single point on a slab, with a search for lower electronic states, 2 runs (72 to 74 atoms): 26 to 43 s each on 16 vCPUs (AMD EPYC, Intel Xeon).", "rev-vdW-DF2 force constants of an adsorbate by finite differences in the DFT code (74 atoms): 115 s on 16 vCPUs (AMD EPYC)."]}